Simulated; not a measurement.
{"formula": "Sr2VMoO6", "space_group": "Pmmm", "property": "electric field gradients and quadrupole couplings", "method": {"name": "r²SCAN+U (U = 1 eV on V and 2.7 eV on Mo)", "program": "our DFT code", "known_error": "In our tests on 74 crystals, none a known magnet or with a U, 83 quadrupole couplings lay typically 10% from the measured ones, but small ones can be far off, and in four salts with nearly degenerate d orbitals Fe's Mössbauer splittings were mostly 1.6 to 3 times too large."}, "notes": ["The gradients are for atoms at rest. Vzz is the tensor's principal value of largest size. A coupling is the size of eQVzz/h, for the isotope's tabulated quadrupole moment Q (Stone, IAEA, INDC(NDS)-0833, 2021). A site's number counts its element's sites in the structure's order.", "The gradients are those of the magnetic state, whose order, uneven filling of the orbitals or slight distortion can give a site a gradient or an asymmetry that the structure's symmetry forbids. Where it makes a site's atoms differ, the largest is given. An NQR line leaves out the hyperfine field of that order, which would split it.", "The remaining notes are on the crystal's structure and ground state.", "In r²SCAN+U, our DFT code puts Mo₂O₃, of which our lists have no measured sample, 0.2 eV per Mo below a mixture of Mo and MoO₂, with the metal at its fitted energy. VASP, whose U acts on other orbitals, puts it 0.1 eV above. So the energy of a reaction in which trivalent Mo changes its valence is unsure by a few tenths of an eV per Mo, which can bear on the energy above the hull.", "The gap in r²SCAN+U may be too narrow, but a U on Mo or W can also open a gap in a crystal that is really a metal.", "r²SCAN+U can choose the wrong magnetic order, or give one to a crystal that really has none."], "caution": "Some of these results are doubtful; see the notes after them.", "structure": {"cell": {"a": 3.966, "b": 7.803, "c": 7.911}, "sites": [["Sr", "4u", 0, 0.2441, 0.2472], ["V", "1b", 0.5, 0, 0], ["V", "1h", 0.5, 0.5, 0.5], ["Mo", "1d", 0.5, 0, 0.5], ["Mo", "1f", 0.5, 0.5, 0], ["O", "1a", 0, 0, 0], ["O", "1c", 0, 0, 0.5], ["O", "1e", 0, 0.5, 0], ["O", "1g", 0, 0.5, 0.5], ["O", "2o", 0.5, 0.2376, 0], ["O", "2p", 0.5, 0.2423, 0.5], ["O", "2s", 0.5, 0, 0.2485], ["O", "2t", 0.5, 0.5, 0.2495]], "relaxed_in": "r²SCAN+U (U = 1 eV on V and 2.7 eV on Mo)", "starting_structure": "a calculated one from the Materials Project"}, "values": {"sites": {"Sr": {"Vzz_1e21_V_per_m2": -2.09, "asymmetry": 0.58, "isotope": "87Sr", "quadrupole_coupling_size_MHz": 15.4, "highest_NQR_line_MHz": 2.5}, "V1": {"Vzz_1e21_V_per_m2": 4.22, "asymmetry": 0.04, "Vzz_axis": "along b (towards a neighbouring O)", "isotope": "51V", "quadrupole_coupling_size_MHz": 5.3, "highest_NQR_line_MHz": 1.14}, "V2": {"Vzz_1e21_V_per_m2": -7.86, "asymmetry": 0.19, "Vzz_axis": "along b (towards a neighbouring O)", "isotope": "51V", "quadrupole_coupling_size_MHz": 9.88, "highest_NQR_line_MHz": 2.11}, "Mo1": {"Vzz_1e21_V_per_m2": 2.64, "asymmetry": 0.43, "isotope": "95Mo", "quadrupole_coupling_size_MHz": 1.4, "highest_NQR_line_MHz": 0.407}, "Mo2": {"Vzz_1e21_V_per_m2": -9.86, "asymmetry": 0.54, "isotope": "95Mo", "quadrupole_coupling_size_MHz": 5.24, "highest_NQR_line_MHz": 1.5}, "O1": {"Vzz_1e21_V_per_m2": 5.09, "asymmetry": 0.57, "isotope": "17O", "quadrupole_coupling_size_MHz": 3.15, "highest_NQR_line_MHz": 0.895}, "O2": {"Vzz_1e21_V_per_m2": 4.59, "asymmetry": 0.68, "isotope": "17O", "quadrupole_coupling_size_MHz": 2.84, "highest_NQR_line_MHz": 0.793}, "O3": {"Vzz_1e21_V_per_m2": 3.6, "asymmetry": 0.96, "isotope": "17O", "quadrupole_coupling_size_MHz": 2.23, "highest_NQR_line_MHz": 0.593}, "O4": {"Vzz_1e21_V_per_m2": -3.86, "asymmetry": 0.79, "isotope": "17O", "quadrupole_coupling_size_MHz": 2.39, "highest_NQR_line_MHz": 0.655}, "O5": {"Vzz_1e21_V_per_m2": 3.14, "asymmetry": 0.14, "isotope": "17O", "quadrupole_coupling_size_MHz": 1.95, "highest_NQR_line_MHz": 0.581}, "O6": {"Vzz_1e21_V_per_m2": -0.69, "asymmetry": 0.74, "isotope": "17O", "quadrupole_coupling_size_MHz": 0.424, "highest_NQR_line_MHz": 0.117}, "O7": {"Vzz_1e21_V_per_m2": 4.64, "asymmetry": 0.68, "isotope": "17O", "quadrupole_coupling_size_MHz": 2.87, "highest_NQR_line_MHz": 0.8}, "O8": {"Vzz_1e21_V_per_m2": -3.83, "asymmetry": 0.6, "isotope": "17O", "quadrupole_coupling_size_MHz": 2.37, "highest_NQR_line_MHz": 0.67}}}, "ground_state": {"method": "r²SCAN+U", "program": "our DFT code", "energy_above_hull_meV_per_atom": 25, "magnetic_order": "antiferromagnetic"}, "notes_on_the_results": {"notes": ["By Löwdin's projections, V1's d orbitals hold 3.20 electrons, and dxy + dx²−y² − (dxz + dyz)/2 − dz² is +0.57, with z along the axis of Vzz; V2's d orbitals hold 3.26 electrons, and dxy + dx²−y² − (dxz + dyz)/2 − dz² is −0.64, with z along the axis of Vzz. These counts move charge from anions to cations, so they compare only between sites with like neighbours, and to about 0.03 electron. A positive imbalance makes Vzz more positive, but uneven p orbitals, which aren't counted, often outweigh it.", "Where the asymmetry is near 1, Vzz's sign and axis say little.", "The remaining notes are on the crystal's structure and ground state.", "Another structure of this formula, one built by analogy with a form of Sr₂MnMoO₆, in space group I4/m, lies 17 meV per atom below the crystal.", "The lowest calculated mixture of competing phases rests on the fitted energy of Mo, with which that metal's compounds are usually off by 0.1 eV for each of its atoms, and seldom by over 0.3. Alloys and other metal-rich compounds of Mo are left out in r²SCAN+U, and one of them might lower the mixture.", "The electrons with a U may settle in several states, and this is the lowest that a search found in this cell."]}, "run_times": {"this_property": ["Our DFT code, r²SCAN+U single point with electric field gradients, 2 runs (40 atoms, spin-polarised): 69 s (108 k-points) and 96 s (200 k-points) on 16 vCPUs (AMD EPYC).", "Our DFT code, r²SCAN+U single point (40 atoms, 200 k-points, spin-polarised): 2.4 min on 16 vCPUs (AMD EPYC).", "Together these used 82 vCPU-minutes."]}}